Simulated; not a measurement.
{"formula": "Sr6ZnIn3", "space_group": "P2_1/m", "property": "orbital make-up of the electronic states", "method": {"name": "r²SCAN, with Löwdin's projections of the states", "program": "our DFT code", "known_error": "In our tests on 61 crystals, our DFT code and VASP agreed within 0.05 eV on a centre and 1 point on a share nine times in ten, but another choice of orbitals often changes a share by 10 to 60% of itself, and typically moves a centre by 0.1 eV, or by 0.3 for an early metal's d and 0.7 for a metal's p."}, "notes": ["Our DFT code projects the states on free atoms' orbitals, made orthogonal by Löwdin's method, and our own script averages over energy, so counts and shares are approximate.", "A shell's centre is the mean energy of the middle 80% of its filled states, over all its element's atoms, and its marks are the means around their 10% and 90% points. Its count includes its share of the bonds, so a formally empty shell has one too.", "In our tests against measurement (in arXiv:1505.05245 and arXiv:2007.11150), r²SCAN put the d states of Zn and Cd 1.6 to 3.2 eV too high.", "Energies are from the Fermi level, and states are counted down to −17 eV. A shell may have gaps between its marks, so its centre is a mean and needn't be a level. Weight in a distant band can pull a mark far out, and the centre too.", "Densities of states are of both spins, and are converged to about 5%, except beside narrow peaks and in dips. Those at the Fermi level are averaged over about 0.1 eV, so beside a steep edge they take in its tail.", "The rest of the states lies in shells that aren't named, such as most elements' outer s, or in no orbital, as between the atoms. Most metals' empty p shells aren't projected on, so their neighbours' counts and shares take in part of that weight.", "The empty d shell of Sr is projected on for the shares, and not for the counts.", "The d shell of Sr is wide enough to take in part of the neighbours' states, so its weight at the Fermi level can be too high.", "These states are calculated without spin–orbit coupling, which would split In 5p."], "values": {"filled_shells": {"Zn 3d": {"electrons_per_atom": 10.0, "centre_eV": -7.16, "lower_mark_eV": -7.2, "upper_mark_eV": -7.1}, "In 5s": {"electrons_per_atom": 1.6, "centre_eV": -5.12, "lower_mark_eV": -6.4, "upper_mark_eV": -2.8}, "In 5p": {"electrons_per_atom": 3.1, "centre_eV": -1.17, "lower_mark_eV": -3.1, "upper_mark_eV": -0.4}}, "states_at_the_fermi_level_per_eV_per_atom": 0.39, "mean_states_per_eV_per_atom_in_ranges_from_the_fermi_level": {"−1.5 to 0 eV": 0.72, "−0.3 to 0 eV": 0.48, "0 to 0.3 eV": 0.44, "0 to 1.5 eV": 0.69}, "shares_at_the_fermi_level_percent": {"Sr 4d": 58, "In 5p": 20, "In 5s": 3, "the rest": 19}, "states_at_the_fermi_level_per_eV_per_atom_of_its_element": {"Sr 4d": 0.38, "Zn 3d": 0.005, "In 5s": 0.038, "In 5p": 0.26}}, "structure": {"cell": {"a": 10.05, "b": 5.726, "c": 13.271, "beta": 112.16}, "sites": [["Sr", "2e", 0.0191, 0.25, 0.4155], ["Sr", "2e", 0.2573, 0.25, 0.9983], ["Sr", "2e", 0.3724, 0.25, 0.3626], ["Sr", "2e", 0.375, 0.25, 0.647], ["Sr", "2e", 0.6559, 0.25, 0.1706], ["Sr", "2e", 0.8286, 0.25, 0.8397], ["Zn", "2e", 0.5446, 0.25, 0.9078], ["In", "2e", 0.0761, 0.25, 0.7217], ["In", "2e", 0.7422, 0.25, 0.5298], ["In", "2e", 0.9749, 0.25, 0.1336]], "relaxed_in": "r²SCAN", "starting_structure": "a calculated one from the Alexandria database"}, "ground_state": {"method": "r²SCAN", "program": "our DFT code", "energy_above_hull_meV_per_atom": 47, "magnetic_order": "none"}, "notes_on_the_results": {"notes": ["Within 1.5 eV of the Fermi level the density of states, per eV and atom and averaged over about 0.1 eV, is highest (1.09) at −0.45 eV. It stays above half of that from −1.53 to −0.23 eV, which reaches beyond those 1.5 eV. Within 1.5 eV of the Fermi level it is lowest (0.37) at +0.05 eV."]}, "run_times": {"this_property": ["Our DFT code, r²SCAN single point with density of states, 2 runs (20 atoms, 72 k-points, 504-point k-mesh for the density of states): 2.6 to 2.9 min each on 16 vCPUs (AMD EPYC).", "Of these, the runs added for the analysis of the shells (methods run: r²SCAN) used 46 vCPU-minutes.", "Of these, the runs added for the analysis of the Fermi level (methods run: r²SCAN) used 41 vCPU-minutes.", "A calculation may also rest on runs that weren't added for it."]}}